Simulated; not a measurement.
{"formula": "Ti2GeC", "space_group": "P6_3/mmc", "property": "sound speeds, the Debye temperature, and rough estimates of the thermal conductivity", "method": {"name": "Christoffel's equation for sound, starting from the crystal as relaxed in optB88-vdW", "program": "VASP 6.6.1", "run_in": "optB88-vdW", "by_quantity": ["Debye temperature, longitudinal speed of sound, transverse speed of sound: optB88-vdW, from the elastic constants"], "in_general": "The elastic constants, from strained cells in the ground state's own method, give the speeds and the Debye temperature. Cahill's model gives the conductivity of a glass, and Slack's formula a rough one for the crystal, with no scattering calculated and the anharmonicity guessed from Poisson's ratio. In our test on 51 measured crystals, with r²SCAN's elastic constants, Slack's was typically off by a factor of 2.6, either way. The ground state's own program gives the stresses. Our own scripts fit the elastic constants to them, and apply the published formulas."}, "structure": {"cell": {"a": 3.095, "c": 12.927}, "sites": [["Ti", "4f", "1/3", "2/3", 0.5893], ["Ge", "2c", "1/3", "2/3", 0.25], ["C", "2a", 0, 0, 0]], "relaxed_in": "optB88-vdW", "starting_structure": "a calculated one from the Materials Project"}, "values": {"longitudinal_sound_speed_of_a_polycrystal_in_km/s": 7.29, "shear_sound_speed_of_a_polycrystal_in_km/s": 4.34, "Debye_mean_of_the_sound_speeds_in_km/s": 4.8, "highest_sound_speed_in_any_direction_in_km/s": 7.43, "lowest_sound_speed_in_any_direction_in_km/s": 4.13, "acoustic_impedance_of_a_polycrystal_in_MRayl": 40.7, "Debye_temperature_from_the_elastic_constants_in_K": 602, "least_lattice_thermal_conductivity_at_300_K_by_Cahill's_model_in_W/(m_K)": 1.26, "lattice_thermal_conductivity_at_300_K_by_Slack's_formula_in_W/(m_K)": null}, "notes_on_the_results": {"notes": ["Sound, from the elastic constants by VASP's optB88-vdW: in a polycrystal 7.29 km/s lengthwise and 4.34 in shear, from a bulk modulus of 157 GPa, a shear modulus of 105 GPa and a density of 5.59 g/cm³. Its acoustic impedance is 40.7 MRayl.", "The three waves' speeds in km/s are 7.14, 4.54 and 4.28 along a; 7.22, 4.54 and 4.54 along c. Over all directions they range from 4.13 to 7.43.", "Debye temperature: 602 K, from a mean speed of 4.80 km/s, which is over the single crystal's directions and weights the slowest waves most.", "Cahill's model gives 1.26 W/(m K) at 300 K for the conductivity that its lattice would have as a glass, which is roughly the least that it could have.", "In optB88-vdW it is a metal, whose electrons carry and scatter heat, so Slack's estimate is left out."]}, "run_times": {"this_calculation": ["The learned potential PET-OMat, finite-difference Hessian to precondition DFT's relaxation, 4 runs (8 atoms): 10 to 12 s each on 4 vCPUs (AMD EPYC), summing to 44 s.", "VASP, optB88-vdW relaxation in a fixed cell for the elastic constants, 4 runs (8 atoms, 2,904 k-points, 3 steps): 8.6 to 52 min each on 16 vCPUs, summing to 1.8 h.", "Together these used 30 vCPU-hours."]}}